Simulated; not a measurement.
{"property": "segregation of a dopant, solute or vacancy to a planar fault", "host": "Al", "host_structure": "fcc", "fault": "coherent twin boundary on (1 1 1)", "guest": "Fe on a site of Al", "series": ["Guests on sites of Al at the coherent twin boundary on (1 1 1) in fcc Al"], "definition": "A segregation energy is that of the cell with the guest at a site, less that with it at the reference, 9.2 Å from the fault's middle. A negative one means that the fault binds the guest.", "method": "r²SCAN, with plane waves and PAW, in a fixed periodic cell of 192 sites, in which the faults lie 19 Å apart and the guest 9.8 Å from its images. The learned potential PET-MAD, which knows no charge, relaxed 15 starts, with the guest or its neighbours pushed off each site. r²SCAN relaxed every atom, from each ideal site, keeping each start's symmetry. The plane waves faded out smoothly about a cutoff of 510 eV, with Gaussian smearing of 0.2 eV, and energies are taken to zero width. It was relaxed on 4×4×1 k-points, and its energy is on 10×10×2. The DFT code's search for lower electronic states ran on each final structure, on the coarser mesh, and included magnetic ones. PBEsol and RPBE repeated the main sites as single points on r²SCAN's structures, at 390 and 390 eV. The structures were scaled by 1.005 for PBEsol and 1.018 for RPBE, which brings the pure host to that functional's own volume. There is no spin–orbit coupling, and no vibration or temperature. Neighbours are listed out to 3.45 Å, or to 1.22 times the nearest one's distance if that is more.", "known_errors": "No segregation energy has been checked directly. The changes that they imply in an intrinsic fault's energy missed their check against four measured alloys of Cu and Ag, with 5 to 10% of solute: all fell, as measured, but the median error was 75% (8 mJ/m²), and the three of Cu fell too far. Wider or longer cells, or denser k-meshes, moved the energies of ten substitutional solutes in nonmagnetic elemental metals by 0.005 eV (5%) on average, and at most by 0.02. Larger cells weren't tried in compounds. A search with three times the starts and no symmetry changed one of 13 cases drawn at random, none of them an interstitial, by over 0.01 eV. That was Ni in TiN, by 0.06, which can leave its site in several directions. A metal's expansion is an estimate, corrected by the finer mesh's stress and a guessed stiffness, and can differ by 0.05 Å from its relaxed structure's.", "doubts": ["Some of these results are doubtful; see the notes after them."], "segregation_energy_on_the_site_nearest_the_fault's_middle_eV": {"r2SCAN": 0.013, "PBEsol": 0.036, "RPBE": 0.028}, "agreement": "The methods agree on the sign. They span 0.023, or 90% of their mean size.", "lowest_site_near_the_fault": {"height_ang": -4.63, "segregation_energy_eV": {"r2SCAN": 0.005, "PBEsol": -0.011, "RPBE": -0.004}}, "sites": [{"height_ang": 0.0, "segregation_energy_eV": {"r2SCAN": 0.013, "PBEsol": 0.036, "RPBE": 0.028}, "r2SCAN": {"without_the_guest": {"stacking": "hexagonal", "neighbours_ang": "6 Al at 2.825, 6 Al at 2.843"}, "neighbours_ang": "6 Al at 2.752, 6 Al at 2.764", "move_off_the_site_ang": 0.0, "moment_muB": 2.33, "segregation_on_the_coarser_mesh_eV": -0.006}}, {"height_ang": -2.33, "segregation_energy_eV": {"r2SCAN": 0.133, "PBEsol": 0.182, "RPBE": 0.16}, "r2SCAN": {"without_the_guest": {"stacking": "cubic", "neighbours_ang": "9 Al at 2.824, 3 Al at 2.843"}, "neighbours_ang": "6 Al at 2.754, 3 Al at 2.764, 3 Al at 2.769", "move_off_the_site_ang": 0.02, "moment_muB": 2.4, "segregation_on_the_coarser_mesh_eV": 0.095}}, {"height_ang": -4.63, "segregation_energy_eV": {"r2SCAN": 0.005, "PBEsol": -0.011, "RPBE": -0.004}, "r2SCAN": {"without_the_guest": {"stacking": "cubic", "neighbours_ang": "9 Al at 2.824, 3 Al at 2.829"}, "neighbours_ang": "3 Al at 2.735, 9 Al at 2.754", "move_off_the_site_ang": 0.02, "moment_muB": 2.27, "segregation_on_the_coarser_mesh_eV": -0.023}}, {"height_ang": -6.94, "segregation_energy_eV": {"r2SCAN": 0.027}, "r2SCAN": {"without_the_guest": {"stacking": "cubic", "neighbours_ang": "12 Al at 2.826"}, "neighbours_ang": "6 Al at 2.751, 6 Al at 2.756", "move_off_the_site_ang": 0.0, "moment_muB": 2.31, "segregation_on_the_coarser_mesh_eV": 0.018}}, {"height_ang": -9.25, "role": "the reference", "stands_at_eV": 0.0, "r2SCAN": {"without_the_guest": {"stacking": "cubic", "neighbours_ang": "12 Al at 2.826"}, "neighbours_ang": "6 Al at 2.747, 6 Al at 2.757", "move_off_the_site_ang": 0.0, "moment_muB": 2.31}}], "change_in_the_fault's_energy_for_each_percent_of_those_sites_mJ_per_m2": {"about": "It's an estimate for dilute guests spread at random, with no segregation. One part sums the energies on the 5 atomic planes of Al nearest the fault, and is uncertain by about 3.1, from the reference alone. The other is from the clean fault's energies in the DFT code under biaxial strains of ±2%, as each per cent changes the lattice by −0.152%, taken as alike along all axes.", "r2SCAN": 6.6, "its_parts": {"from_the_sites": 6.7, "from_the_lattice": -0.1}}, "relaxation_volume_at_the_reference_from_the_cell's_pressure_r2SCAN_ang3": -7.3, "clean_fault_r2SCAN": {"energy_mJ_per_m2": 64.0, "expansion_along_the_normal_ang": 0.02, "volume_for_each_site_ang3": 15.99}, "perfect_crystal_r2SCAN": {"space_group": "Fm-3m (225)", "unstrained_cell_to_which_the_indices_refer": {"a_ang": 3.995, "b_ang": 3.995, "c_ang": 3.995, "alpha": 90.0, "beta": 90.0, "gamma": 90.0}, "bulk_modulus_at_fixed_shape_and_sites_GPa": 92}, "structures_r2SCAN": {"about": "The atoms are those nearest the guest, in Å from it, with z along the fault's normal.", "cell_ang": [[8.475, -4.893, 0.0], [0.0, 9.786, 0.0], [0.0, 0.0, 37.007]], "at_a_height_of_0.0_ang": ["Fe 0.000 0.000 0.000", "Al -1.376 0.795 -2.247", "Al -1.376 0.795 2.247", "Al 0.000 -1.589 -2.247", "Al 0.000 -1.589 2.247", "Al 1.376 0.795 -2.247", "Al 1.376 0.795 2.247", "Al 1.367 2.402 0.000", "Al 2.764 -0.018 0.000", "Al -1.397 -2.385 0.000", "Al 1.397 -2.385 0.000", "Al -2.764 -0.018 0.000", "Al -1.367 2.402 0.000", "Al -2.854 -1.648 -2.323", "Al -2.854 -1.648 2.323", "Al 2.854 -1.648 -2.323", "Al 2.854 -1.648 2.323", "Al 0.000 3.296 -2.323", "Al 0.000 3.296 2.323", "Al -1.410 -0.814 -4.585", "Al -1.410 -0.814 4.585", "Al 0.000 1.628 -4.585", "Al 0.000 1.628 4.585", "Al 1.410 -0.814 -4.585", "Al 1.410 -0.814 4.585", "Al 4.211 0.800 -2.304", "Al 4.211 0.800 2.304", "Al -2.798 3.247 -2.304", "Al -2.798 3.247 2.304", "Al -1.413 -4.047 -2.304"], "at_the_reference": ["Fe 0.000 0.000 0.000", "Al 1.377 0.795 -2.240", "Al -1.377 -0.795 2.240", "Al 1.377 -0.795 2.240", "Al 0.000 -1.590 -2.240", "Al 0.000 1.590 2.240", "Al -1.377 0.795 -2.240", "Al 1.379 2.388 0.000", "Al 2.757 0.000 0.000", "Al -1.379 -2.388 0.000", "Al 1.379 -2.388 0.000", "Al -2.757 0.000 0.000", "Al -1.379 2.388 0.000", "Al 2.852 1.647 2.304", "Al -2.852 -1.647 -2.304", "Al 0.000 -3.293 2.304", "Al 2.852 -1.647 -2.304", "Al -2.852 1.647 2.304", "Al 0.000 3.293 -2.304", "Al 1.412 0.815 4.577", "Al -1.412 -0.815 -4.577", "Al 0.000 -1.631 4.577", "Al 1.412 -0.815 -4.577", "Al -1.412 0.815 4.577", "Al 0.000 1.631 -4.577", "Al -4.212 -0.801 2.290", "Al 2.800 3.247 -2.290", "Al -2.800 -3.247 2.290", "Al 4.212 0.801 -2.290", "Al -1.412 -4.048 -2.290"]}, "notes_on_the_results": {"doubts": ["The two farthest sites differ by 0.027 eV, or 20% of the largest energy near the fault, so the reference is that uncertain.", "In PBEsol the largest moments at the main sites are 1.17, 1.27, 1.42 and 1.07 μB, unlike r²SCAN's, so its energies are of another magnetic state."]}, "run_times": ["r²SCAN relaxation of the perfect crystal, in the DFT code (1 atoms): 9 s on 8 vCPUs (AMD EPYC).", "r²SCAN relaxation of a fault, with single points of it and of the perfect crystal, in the DFT code (16 atoms): 51 s on 16 vCPUs (AMD EPYC).", "a search of a guest's sites and forms on the learned potential PET-MAD (192 atoms): 63 s on 16 vCPUs (Intel Xeon).", "r²SCAN runs of the wide cell without a guest, in the DFT code, 2 runs (192 atoms): 69 to 83 s each on 16 vCPUs (AMD EPYC, Intel Xeon 6975P-C).", "r²SCAN relaxation and single point of a guest at one site, in the DFT code, 3 runs (192 atoms): 1,055 to 1,123 s each on 32 vCPUs (AMD EPYC 9755, Intel Xeon).", "r²SCAN relaxation and single point of a guest at one site, in the DFT code, 2 runs (192 atoms): 1,193 to 1,270 s each on 16 vCPUs (AMD EPYC 9755).", "PBEsol search for the perfect crystal's volume, in the DFT code (1 atoms): 4 s on 8 vCPUs (AMD EPYC).", "PBEsol single points on r²SCAN's structures, in the DFT code, 4 runs (192 atoms): 314 to 617 s each on 16 vCPUs (Intel Xeon 6975P-C, Intel Xeon Platinum 8488C).", "RPBE search for the perfect crystal's volume, in the DFT code (1 atoms): 5 s on 8 vCPUs (AMD EPYC).", "RPBE single points on r²SCAN's structures, in the DFT code, 4 runs (192 atoms): 391 to 731 s each on 16 vCPUs (AMD EPYC 9755, Intel Xeon 6975P-C)."]}